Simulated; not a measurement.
{"material": "amorphous Hf₃₁Y₂₉Zr₂₆Al₁₄ oxide", "nominal_atomic_percent": {"Al": 5.03, "Hf": 11.13, "O": 64.09, "Y": 10.41, "Zr": 9.34}, "how_its_cells_were_made": "The learned potential PET-MAD-S 1.6 cooled 6 melts of about 101 atoms (starting temperature 4400 to 4500 K) at 98 to 99 K/ps, with its pressure corrected to DFT's, to 45% of their starting temperature, and then to 300 K in a few ps. VASP, in r²SCAN+rVV10 without spin, then relaxed each glass's atoms and volume at 0 K. Springs kept the hot anions from pairing. So fast a quench leaves more disorder than a real glass has, and the composition may really crystallise or unmix.", "cell": "Number 2 of 6. One cell's values scatter about the glass's.", "atoms_in_the_cell": {"Al": 5, "Hf": 11, "O": 66, "Y": 11, "Zr": 10}, "structure": {"method": "A learned potential's quench, last relaxed in r²SCAN+rVV10 by our DFT code.", "cubic_cell_side_angstrom": 11.02, "positions_angstrom": {"Al": [[5.0, 5.69, 7.47], [9.6, 2.28, 1.54], [9.51, 9.93, 5.0], [7.39, 7.77, 1.11], [1.25, 0.29, 5.9]], "Hf": [[2.78, 2.99, 5.32], [7.3, 6.35, 9.03], [6.58, 9.41, 4.25], [7.26, 4.88, 0.94], [3.66, 10.9, 10.92], [1.77, 5.79, 8.11], [1.37, 9.54, 8.86], [1.04, 4.35, 0.07], [1.21, 9.02, 3.7], [4.45, 0.74, 3.6], [4.32, 8.29, 2.1]], "O": [[9.13, 0.71, 0.81], [5.77, 4.66, 6.15], [2.58, 7.83, 8.27], [4.49, 9.72, 8.52], [8.28, 6.41, 1.83], [8.6, 9.84, 3.44], [6.02, 4.67, 8.67], [9.92, 5.37, 4.95], [4.41, 2.82, 8.03], [6.97, 7.44, 4.94], [1.37, 6.23, 10.16], [3.1, 2.35, 3.33], [5.7, 7.28, 8.13], [2.36, 8.92, 2.09], [4.35, 1.66, 5.46], [2.35, 4.58, 6.46], [5.31, 9.5, 5.96], [10.81, 8.29, 2.15], [5.49, 4.19, 0.3], [3.67, 4.58, 4.27], [8.13, 9.97, 6.1], [1.19, 6.75, 6.38], [0.95, 2.6, 4.46], [3.78, 5.61, 8.82], [6.44, 0.43, 4.15], [7.88, 2.59, 5.84], [3.38, 6.95, 0.81], [2.68, 8.4, 4.94], [1.31, 6.83, 3.48], [8.4, 5.13, 10.26], [8.08, 3.05, 1.01], [8.34, 5.45, 7.56], [10.52, 8.51, 4.9], [6.42, 8.38, 2.41], [6.44, 6.83, 10.95], [10.62, 3.26, 10.13], [0.18, 10.79, 2.75], [2.37, 0.45, 9.4], [10.2, 2.64, 7.4], [7.98, 10.77, 9.15], [4.37, 6.8, 3.46], [4.99, 1.28, 10.31], [10.5, 0.24, 5.69], [10.84, 5.34, 8.11], [4.88, 9.37, 0.39], [6.44, 4.6, 3.01], [6.29, 0.92, 7.46], [8.22, 8.08, 8.56], [2.08, 11.0, 4.36], [2.46, 9.08, 10.48], [2.89, 3.75, 0.56], [2.95, 0.55, 1.61], [7.85, 2.59, 8.78], [5.46, 2.0, 2.38], [0.33, 2.63, 1.47], [4.64, 9.79, 3.44], [1.94, 1.67, 6.79], [8.41, 8.96, 0.36], [9.31, 2.42, 3.28], [2.12, 10.13, 6.98], [0.31, 5.69, 1.35], [10.81, 8.41, 8.27], [4.22, 6.66, 6.15], [10.68, 10.99, 8.66], [0.0, 9.25, 10.83], [2.03, 3.79, 9.22]], "Y": [[6.6, 9.52, 7.75], [7.19, 1.36, 10.53], [4.29, 3.87, 2.22], [4.05, 0.72, 7.6], [10.03, 6.9, 6.66], [10.06, 3.27, 5.23], [10.17, 6.41, 3.07], [0.85, 1.94, 8.73], [8.78, 0.88, 7.3], [7.19, 2.4, 3.68], [4.19, 7.73, 9.9]], "Zr": [[4.12, 3.8, 9.78], [2.52, 6.22, 4.91], [9.48, 9.39, 9.52], [3.64, 8.62, 6.65], [9.69, 9.95, 1.69], [5.8, 5.94, 4.52], [9.4, 4.09, 8.73], [6.39, 2.98, 7.31], [1.34, 7.6, 0.75], [1.39, 1.41, 2.73]]}}, "density": {"method": "The volume that VASP's r²SCAN+rVV10 gave after the learned potential's quench.", "known_error": "It was 4% from the measured density (root mean square) in 45 oxide glasses and dense films.", "g_per_cm3": 6.26}, "thermal_conductivity": {"method": "Calculated by the harmonic theory of Allen and Feldman, in r²SCAN+rVV10 without spin, by our plane-wave PAW DFT code. That relaxed the cell's atoms again at its volume, to 0.003 eV/Å, and found its force constants by perturbation theory, at 500 eV and Γ. They were interpolated to 4×4×4 wavevectors, with the long-ranged forces of the Born charges. A mode's diffusivity sums its couplings to the others by the heat flux, and we gave that sum's delta function a Gaussian's standard deviation of 1.1 meV, which is four spacings of the lower half of the modes. The modes have Bose–Einstein statistics, and the structure is frozen at every temperature. Anharmonicity, the long free paths of sound waves, any electrons' heat and a film's interfaces are left out.", "known_error": "It usually reads low, and it failed its check on films. For about 55 bulk oxide glasses at room temperature, it gave a median 0.8 of the measured value, and 0.65 to 1.1 for eight in ten. About a quarter of those were measured as diffusivities, which we multiplied by our own heat capacities. For 19 oxide and nitride films the median was 0.8 too, but that range was 0.5 to 1.6, and it predicted the changes between one laboratory's films no better than assuming none. In–Zn and In–Ga–Zn oxides read 0.45 to 0.75, and no oxide of Hf or Zr could be checked. Other temperatures are nearly unchecked, and the cold values can be much lower still, as Si₃N₄'s was at 100 K.", "at_300_k_w_per_m_k": 0.875, "along_x_y_and_z_at_300_k_w_per_m_k": [0.858, 0.872, 0.895], "by_temperature_w_per_m_k": {"100 K": 0.422, "150 K": 0.595, "200 K": 0.722, "250 K": 0.811, "300 K": 0.875, "400 K": 0.954, "500 K": 0.997, "600 K": 1.02}}, "dielectric_response": {"method": "Perturbation theory in r²SCAN+rVV10 by our DFT code, on a shifted 2×2×2 mesh, with the ions' part from the harmonic modes at Γ. One soft mode can dominate that part in a cell.", "known_error": "These weren't themselves checked against measurements. In 356 oxide cells both constants were a median 2% above those of a method in VASP, whose static constant erred by about 25% against measured oxides. That one was 1.6 to 1.8 times too high for five of nine films with much La or Zr, and only 0.4 to 0.6 of the four highest measured constants, those of Nb₂O₅, SrTa₂O₆, LaLuO₃ and a bismuth borate.", "electronic_dielectric_constant": 4.06, "static_dielectric_constant": 16.8, "mean_born_charges_e": {"Al": 2.86, "Hf": 4.83, "O": -2.41, "Y": 3.83, "Zr": 4.94}}, "run_times": ["r²SCAN+rVV10 relaxation, perturbation theory with a field and Allen–Feldman sums in our DFT code (103 atoms): 660 s on 16 vCPUs (AMD EPYC)."]}